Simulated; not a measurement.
{"step": "CHCCC* → CHC* + C2*", "face": "Mo(321)", "about": "Part of a network of reactions for the thermal atomic layer deposition of Mo on itself. The slab was cut from the crystal at rev-vdW-DF2's lattice (a = 3.149 Å), and is 8.2 Å thick, with its lowest 45% of atoms held. It has narrow (110) terraces, between close-packed steps. In rev-vdW-DF2's tests of this slab with Cl, CO and an adatom, a finer k-mesh than the energies' moved an energy of adsorption by up to 0.02 eV (0.9%), a wider cell (where the site was the same) by 0.010 eV (0.5%), and more held layers by 0.007 eV (0.4%), where the percentages are of those energies' mean size.", "method": "Plane-wave PAW DFT in our DFT code. rev-vdW-DF2 made the structures and vibrations, from starts that learned potentials proposed, and r²SCAN+rVV10, optB88-vdW and RPBE are single points on those structures. optB88-vdW is close kin to rev-vdW-DF2, so their agreement shows little, and RPBE has no dispersion, so it binds large fragments too weakly. A star marks what is adsorbed. Each fragment is alone in its cell on a clean face, where a film that grows is crowded and rough. Energies are electronic, with no zero-point energy unless they say so. The slab is Mo66, with its lowest 30 atoms held, in a cell of 1.11 nm² by 25 Å, with a dipole correction. Its k-mesh is 2×2 shifted for structures and 3×3 for energies, which are extrapolated from a Gaussian smearing of 0.2 eV. Each energy had a search for lower electronic states. rev-vdW-DF2's also tested for a magnet, and the other methods have spin only where it found one. Wavenumbers are with the slab held still, so by the reduced mass the stretch of a bond to one of its atoms is too low, by up to about half where that atom is much the lighter. Reactants and products are each at their lowest found, and apart, from runs that aren't among those timed here. Atoms count as bonded within 1.22 times the sum of their covalent radii plus 0.1 Å, and hollows of different stacking aren't told apart.", "search": "The learned potential PET-MAD began 18 scans and 40 guesses with the bonds half made, and refined the lowest, which it also tried at 24 other places. Another learned potential climbed from 32 copies of the lowest tops. DFT tried 1 of the lowest paths, and a lower one may exist. Moves between sites and conformers are taken to be faster than the step. One calculator jumped between all these structures, which is the likely cause of any warning on its trajectory's energy.", "known_errors": ["Against 15 barriers of small molecules on Ru, Rh, Ir and NiAl, derived from measurements (three are those of functionals that match molecular beams, one of them RPBE), the mean absolute error was 0.41 eV (46% of the mean size) in rev-vdW-DF2, 0.50 (55%) in r²SCAN+rVV10, 0.35 (39%) in optB88-vdW and 0.16 (18%) in RPBE. On average rev-vdW-DF2 put the 7 from the gas 0.56 eV (77%) too low, the 5 splittings on the surface 0.29 eV (31%) too low and the 3 recombinations 0.28 eV (22%) too high. In rev-vdW-DF2, 29 differences between them of over 0.2 eV (0.87 on average) were 58% off, and 86% had the right sign. So rev-vdW-DF2 missed our pass mark (0.2 eV and 25%, with differences under 50% off and 85% right in sign). RPBE met it. Trends between faces are barely tested. No measured case had a halogen, a precursor or a large ligand, or was on Mo or a silicide.", "A random 162 steps were searched again on PET-MAD alone, about three times as hard and from another seed. In rev-vdW-DF2 its top was over 0.1 eV lower (about 14% of a typical barrier) in 24, and that much higher in 11. Only 10 of the lower ones were converged saddles that lead to the products, and those were at most 0.5 eV lower.", "As a test of the program alone, VASP made r²SCAN+rVV10 single points on the same structures for 1099 steps of smaller fragments without spin. Its barriers differed from our DFT code's by a mean 0.004 eV (0.6% of their mean size), and by at most 0.03."], "outcome": "The top is a saddle that was converged on DFT's forces, with a negative curvature along its mode. DFT relaxations from its two sides gave the structures before and after it. Those could stop at 0.05 eV/Å, so either may be a shelf and no true minimum.", "top_above_the_reactants_eV": {"rev-vdW-DF2": 0.38, "r²SCAN+rVV10": 0.38, "optB88-vdW": 0.37, "RPBE": 0.39, "range": "0.02 eV, 5% of their mean size (0.01 eV without RPBE)"}, "reaction_energy_eV": {"rev-vdW-DF2": -0.75, "r²SCAN+rVV10": -0.92, "optB88-vdW": -0.83, "RPBE": -0.84, "range": "0.17 eV, 20% of their mean size (0.17 eV without RPBE)", "signs": "agree"}, "rates": {"about": "By transition-state theory, at kT/h over the highest in free energy of the top and the two sides, with no tunnelling, diffusion or count of equivalent paths. Where two fragments meet, a constant is per site, and is to be multiplied by both coverages. The adsorbate's atoms vibrate harmonically on a rigid slab, with imaginary modes and those under 50 cm⁻¹ raised to that, which understates the entropy of what is loosely bound.", "°C": [200, 300, 400], "forward": {"rev-vdW-DF2_zero_point_change_to_the_top_eV": -0.05, "rev-vdW-DF2_prefactor_over_the_top_at_300_°C_per_s": "8.2e+12", "log10_rate_constant_per_s": {"rev-vdW-DF2": [9.3, 10.0, 10.5], "r²SCAN+rVV10": [9.3, 10.0, 10.5], "optB88-vdW": [9.4, 10.1, 10.5], "RPBE": [9.2, 9.9, 10.4], "range": [0.2, 0.2, 0.1], "range_without_RPBE": [0.1, 0.1, 0.0]}}, "backward": {"rev-vdW-DF2_zero_point_change_to_the_top_eV": -0.01, "rev-vdW-DF2_prefactor_over_the_top_at_300_°C_per_s": "4.1e+12", "log10_rate_constant_per_s": {"rev-vdW-DF2": [0.7, 2.8, 4.3], "r²SCAN+rVV10": [-1.1, 1.3, 3.0], "optB88-vdW": [-0.1, 2.1, 3.7], "RPBE": [-0.4, 1.9, 3.5], "range": [1.8, 1.5, 1.3], "range_without_RPBE": [1.8, 1.5, 1.3]}}}, "in_rev-vdW-DF2": {"apart": {"CHCCC*": "C to 4 Mo (×2); C to 3 Mo (×2)", "CHC*": "C to 4 Mo; C to 3 Mo", "C2*": "C to 4 Mo; C to 3 Mo"}, "along_the_path": {"before": {"eV_against_the_top_on_the_structures_mesh": -0.37, "parting_C2–C3_Å": 1.48, "bonded": "C to 4 Mo (×2); C to 3 Mo (×2)"}, "top": {"eV_against_the_top_on_the_structures_mesh": 0.0, "parting_C2–C3_Å": 1.95, "bonded": "C to 4 Mo (×2); C to 3 Mo (×2)"}, "after": {"eV_against_the_top_on_the_structures_mesh": -0.17, "parting_C2–C3_Å": 2.4, "bonded": "C to 4 Mo (×2); C to 3 Mo (×2)"}}, "at_the_top": {"bonds_to_the_slab_Å": {"C1–Mo(s)": [2.14, 2.25, 2.26, 2.35], "C2–Mo(s)": [2.15, 2.15, 2.27], "C3–Mo(s)": [2.14, 2.17, 2.19, 2.3], "C4–Mo(s)": [2.21, 2.25, 2.35]}, "own_bonds_Å": {"C1–C2": 1.39, "C3–C4": 1.43, "C4–H5": 1.1}, "bader_charge_e": -2.61, "bader_charges_e": {"C1": -0.75, "C2": -0.62, "C3": -0.73, "C4": -0.58, "H5": 0.07}, "work_function_eV": {"clean": 4.45, "with_it": 4.48}, "d_band_centre_of_the_bonded_atoms_when_clean_eV": -0.2, "largest_move_of_a_slab_atom_Å": 0.24, "wavenumbers_cm-1": "229i 281 322 348 380 418 431 453 487 539 724 951 1126 1213 2969", "structure_Å": "C1 0.00 0.00 0.24; C2 -1.31 0.07 0.68; C3 -2.05 1.78 0.14; C4 -2.21 3.13 0.56; H5 -2.57 3.35 1.58; Mo(s) -1.25 0.67 -1.51; Mo(s) 0.79 -1.26 -1.46; Mo(s) 1.56 1.18 -0.64; Mo(s) -1.26 -1.97 -0.01; Mo(s) -3.39 0.05 0.13; Mo(s) -3.35 2.56 -1.41; Mo(s) -0.38 3.15 -0.68; Mo(s) -2.34 5.01 -0.66"}}, "run_times": ["a search for a fragment's poses with the learned potential PET-MAD (71 atoms): 233 s on 16 vCPUs (AMD EPYC).", "a search for a step's saddles with the learned potential PET-MAD (71 atoms): 299 s on 16 vCPUs (Intel Xeon).", "rev-vdW-DF2 search for a saddle and its ends in our DFT code, with the learned potential PET-MAD choosing the steps (71 atoms): 439 s on 16 vCPUs (Intel Xeon).", "rev-vdW-DF2 relaxation of a slab in our DFT code (66 atoms): 29 s on 16 vCPUs (AMD EPYC).", "rev-vdW-DF2 single point on a slab in our DFT code, with a search for lower electronic states, 3 runs (66 to 71 atoms): 16 to 393 s each on 16 vCPUs (AMD EPYC, Intel Xeon).", "r²SCAN+rVV10 single point on a slab in our DFT code, with a search for lower electronic states, 2 runs (66 to 71 atoms): 117 to 313 s each on 16 vCPUs (AMD EPYC, Intel Xeon).", "optB88-vdW single point on a slab in our DFT code, with a search for lower electronic states, 2 runs (66 to 71 atoms): 36 to 175 s each on 16 vCPUs (AMD EPYC, Intel Xeon).", "RPBE single point on a slab in our DFT code, with a search for lower electronic states, 2 runs (66 to 71 atoms): 34 to 165 s each on 16 vCPUs (AMD EPYC, Intel Xeon).", "searches for saddles and their ends with a learned potential, and not DFT (71 atoms): 16 s on one shared H100.", "rev-vdW-DF2 force constants of an adsorbate by finite differences in our DFT code (71 atoms): 928 s on 16 vCPUs (Intel Xeon)."]}